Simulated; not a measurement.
{"formula": "Ba2CaGa2As4", "space_group": "C2/m", "property": "dielectric response", "method": {"name": "r²SCAN perturbation theory for the field, and r²SCAN+rVV10 finite displacements for the vibrations, at 0 K", "program": "dft", "known_error": "In our tests against measurements, in r²SCAN, electronic permittivities were typically 5% off (81 crystals)."}, "caution": "Some of these results are doubtful; see the notes after them.", "structure": {"cell": {"a": 15.885, "b": 4.15, "c": 7.72, "beta": 109.42}, "sites": [["Ba", "4i", 0.1259, 0, 0.5521], ["Ca", "2a", 0, 0, 0], ["Ga", "4i", 0.3338, 0, 0.023], ["As", "4i", 0.2106, 0, 0.1816], ["As", "4i", 0.4784, 0, 0.255]], "relaxed_in": "r²SCAN+rVV10", "starting_structure": "a calculated one from the Alexandria database"}, "values": {"static_permittivity": null, "electronic_permittivity": null, "ionic_permittivity": null, "refractive_index": null, "principal_refractive_indices": null, "birefringence": null, "reflectance_below_the_gap": null, "electronic_polarisability_Å3_per_formula_unit": null, "static_permittivity_tensor": null, "electronic_permittivity_tensor": null, "born_charges_e": null, "infrared_active_frequencies_cm-1": null, "permittivity_that_each_adds": null, "other_optical_frequencies_cm-1": null, "highest_polar_longitudinal_frequency_cm-1": null}, "ground_state": {"method": "r²SCAN+rVV10", "program": "dft", "energy_above_hull_meV_per_atom": 6, "magnetic_order": "none"}, "notes_on_the_results": {"notes": ["The numbers that follow are only as calculated, and are too unsure to count as results. In r²SCAN+rVV10 the least direct gap is only 0.28 eV, under our limit of 0.3 eV, below which the response to a field may not be converged.", "Electronic permittivity ε∞, with the ions held: 13.04 along b, and from 9.59 to 11.68 in the plane of a and c, with a mean of 11.44. Well below the gap and above the vibrations, the mean gives a refractive index of 3.382, and the birefringence is 0.515. The least direct gap is only 0.28 eV in r²SCAN+rVV10, whose gaps are usually too narrow, so the electronic permittivity and the figures that grow with it may be too large. In our tests r²SCAN's ε∞ was 7% above measurement in GaAs, but 29% in Cu₂O, whose band edge has d states.", "Born charges in e, as means over directions: Ba +2.92 (principal values +2.28, +2.89 and +3.58), Ca +2.23 (principal values +1.16, +2.24 and +3.31), Ga +2.25 (principal values +0.86, +2.92 and +2.97), As1 −3.19 (principal values −3.92, −3.20 and −2.46), As2 −3.09 (principal values −3.86, −3.00 and −2.41).", "Static permittivity, with the ions free and the cell held: 23.5 along b, and from 17.7 to 22.4 in the plane of a and c, with a mean of 21.2. Of the 9.79 that the ions add to the mean permittivity, 1.95 comes from the vibration at 171 cm⁻¹ (kinetic energy 52% Ga and 47% As), 1.92 from that at 138 cm⁻¹ (53% Ca and 39% As) and 1.81 from that at 89 cm⁻¹ (48% Ba, 36% As and 13% Ga). The lowest vibration that adds 0.1 or more is at 67 cm⁻¹ (33% Ba, 31% As and 27% Ga), and adds 0.12. The polar vibrations' mean frequency, weighted by what each adds and taken over inverse squares, is 114 cm⁻¹.", "Optical vibrations at Γ, without the longitudinal shift, run from 58 to 260 cm⁻¹, and number 24. The lowest optical vibration's kinetic energy is 96% Ba, and the highest one's 61% Ga and 38% As. With the field that a long polar wave brings, the highest frequency in any direction is 277 cm⁻¹, and that vibration's kinetic energy is 50% Ga and 41% As.", "The remaining notes are on the crystal's structure and ground state.", "In r²SCAN+rVV10, a gap as narrow as this crystal's is often half the real one, or less."]}, "run_times": {"this_property": ["r²SCAN+rVV10 finite-difference Γ-point phonons with their ground state (9 atoms, 160 k-points): 95 s on 16 vCPUs (AMD EPYC).", "r²SCAN DFPT permittivity and Born charges with their ground state (9 atoms, 160 k-points, further k-points of its own for the field's response): 3.5 min on 16 vCPUs (AMD EPYC).", "Together these used 82 vCPU-minutes."]}}